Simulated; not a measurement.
{"formula": "Cs2NaCrO4", "space_group": "P2_1", "property": "band gap", "method": {"name": "HSE06, without phonons or spin–orbit coupling", "program": "dft", "known_error": "In our tests on 44 magnetic insulators of 3d metals, HSE06 missed the measured gap, mostly an edge of absorption, by 0.7 eV on average, and was usually too wide."}, "notes": ["The least direct gap is taken within one spin.", "HSE06's band edges were sought on its k-mesh, at points where the ground state's bands lie at or near their edges, and where its own levels pointed to a narrower gap. So a place that symmetry doesn't fix is usually taken from those bands, and is only rough.", "Coordinates of k are in the reciprocal axes of the conventional cell.", "The remaining notes are on the crystal's structure and ground state.", "r²SCAN+U can choose the wrong magnetic order, or give one to a crystal that really has none.", "With a U, an order of the d orbitals can distort a crystal far more than it really does."], "caution": "The crystal's structure or ground state is in some doubt; see the notes after the results.", "structure": {"cell": {"a": 6.042, "b": 6.143, "c": 8.282, "beta": 92.99}, "sites": [["Cs", "2a", 0.1505, 0, 0.1817], ["Cs", "2a", 0.3012, 0.5034, 0.5119], ["Na", "2a", 0.3728, 0.5015, 0.0267], ["Cr", "2a", 0.2054, 0.003, 0.7586], ["O", "2a", 0.0578, 0.4974, 0.1759], ["O", "2a", 0.1985, 0.012, 0.5539], ["O", "2a", 0.3418, 0.7797, 0.8361], ["O", "2a", 0.3481, 0.227, 0.8296]], "relaxed_in": "r²SCAN+U (U = 1 eV on Cr)", "starting_structure": "a guess, made by putting other elements into another crystal's structure, and relaxing or resizing it with learned potentials"}, "values": {"band_gap_eV": 2.41, "gap_type": "indirect", "valence_top_at": "zone-boundary point k = (0, 0, 0.5)", "conduction_bottom_at": "near k = (0.5, 0.33, 0)", "least_direct_gap_eV": 2.51, "least_direct_gap_at": "zone-boundary point k = (0.5, 0, 0)", "sizes_of_the_largest_moments_within_atomic_spheres_μB": {"Cr": 0.78}}, "ground_state": {"method": "r²SCAN+U", "program": "dft", "energy_above_hull_meV_per_atom": 0, "band_gap_eV": 0.65, "magnetic_order": "ferromagnetic", "kind_of_order_is_decided_in_this_method": false}, "notes_on_the_results": {"notes": ["Both edges belong to the majority spin.", "The remaining notes are on the crystal's structure and ground state.", "The crystal's relaxation began in space group P2_1/m with 16 atoms in the primitive cell, and didn't keep that symmetry.", "The magnetic order is undecided, since the lowest states are too close to rank with confidence."]}, "run_times": {"this_property": ["HSE06 single point with band energies (16 atoms, 24 k-points, bands at 7 k-points, spin-polarised): 63 s on 16 vCPUs (AMD EPYC)."]}}